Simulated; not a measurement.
{"formula": "Sc5Mg2Ir2In", "space_group": "P4/mbm", "property": "Mössbauer parameters", "of": {"nucleus": "193Ir"}, "method": {"name": "r²SCAN", "program": "dft", "known_error": "These runs use's own PAW data, which differ from the ground state's."}, "notes": ["Spin–orbit coupling is left out, which can move the gradients at and beside Ir and In. In our tests it moved some heavy elements' by next to nothing, and Bi's in Bi₂Se₃ by over half."], "structure": {"cell": {"a": 11.346, "c": 3.447}, "sites": [["Sc", "2c", 0, 0.5, 0.5], ["Sc", "8j", 0.0725, 0.21, 0.5], ["Mg", "4g", 0.1763, 0.6763, 0], ["Ir", "4g", 0.3719, 0.8719, 0], ["In", "2a", 0, 0, 0]], "relaxed_in": "r²SCAN", "starting_structure": "a calculated one from the Alexandria database"}, "values": {"sites": {"Ir": {"isomer_shift_mm_per_s": 2.9, "quadrupole_splitting_mm_per_s": 3.38, "Vzz_1e21_V_per_m2": 20.5, "asymmetry": 0.67, "Vzz_axis": "along c"}}}, "ground_state": {"method": "r²SCAN", "program": "dft", "energy_above_hull_meV_per_atom": 90, "magnetic_order": "none"}, "notes_on_the_results": {"notes": ["The parameters are for atoms at rest. Velocities are for the γ ray of 73 keV. The splitting has the sign of eQVzz, for the ground level's tabulated quadrupole moment Q of +751 mb (Stone, IAEA, INDC(NDS)-0833, 2021).", "By Löwdin's projections in the DFT code, Ir's d orbitals hold 8.23 electrons, and dxy + dx²−y² − (dxz + dyz)/2 − dz² is +0.06, with z along the axis of Vzz. These counts move charge from anions to cations, so they compare only between sites with like neighbours, and to about 0.03 electron. A positive imbalance makes Vzz more positive, but uneven p orbitals, which aren't counted, often outweigh it.", "The isomer shift is against Ir metal, from the density at the nucleus by a straight line that is fitted to the measured shifts of 7 sites. So few sites make the known error itself unsure, and five of them are complex ions, which we calculated in salts of our own choice."]}, "run_times": {"this_property": ["r²SCAN single point with electric field gradients (20 atoms, 450 k-points): 3.7 min on 4 vCPUs (Intel Xeon).", "r²SCAN single point with electric field gradients on a coarser k-mesh as a check (20 atoms, 180 k-points): 37 s on 4 vCPUs (Intel Xeon).", "r²SCAN single point (20 atoms, 224 k-points): 38 s on 16 vCPUs (Intel Xeon).", "Together these used 27 vCPU-minutes."]}}